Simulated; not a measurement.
{"material": "amorphous SiO₂/largely crystalline HfO₂ with an oxide layer of Sc, at 3.6×10¹⁴ cations/cm²", "family": "thinner and thicker dipole layers between amorphous silica and largely crystalline hafnia", "design": {"dopant": "Sc", "codopant": null, "share": 50, "cations": 4}, "added_cations_1e14_per_cm2": {"Sc": 3.63}, "method": "Learned potentials made this structure. NEP89 quenched the two films, and PET-MAD relaxed them, and then, with every mass set to 25 u, melted the middle of the stack at 5000 K, held it at 3200 K for 4.5 ps, cooled it to 1400 K in 9 ps and then to 100 K, and relaxed it. r²SCAN at 500 eV (PAW, Γ point, dipole correction) then relaxed it for up to 12 steps, towards 0.12 eV/Å. Atoms tagged 0 stayed where the potentials put them, and those tagged 2 moved as one body. The undoped stacks' and crystalline oxides' values were calculated beforehand in the DFT code, with the same PAW files. A threshold shift is the vacuum step of a blank, which is the same stack with a layer of HfO₂, less this stack's. The blank's layer has as many cations as this one. What HSE06 adds to the blank is taken from a blank with eight. No cell was tested for whether bonds still join the silica to the hafnia.", "check_against_measurements": "At this dose the method failed its check. With La, Al and Y, mean shifts from the blank were 0.165 V off, where predicting no shift gives 0.166, though the three came out in the measured order. From the stack with no layer, which wasn't the check's zero, they were 0.05 V off. The measured values were interpolated or scaled from other doses, and the other elements and quantities are unchecked at this one. Measured with Sc alone, in other stacks: −0.05 V for a whole film of its oxide, with fixed charge taken out (Adachi et al., ECS Transactions 11(4), 157, 2007).", "limits": "There is no silicon channel, gate metal or fixed charge, and the layer was put at the interface by hand. The potentials have no explicit long-range electrostatics. PET-MAD's energies favour large dipoles more than r²SCAN's do, so it probably exaggerates differences between layers. The slab's free faces can set its gap. The melt's height is fixed by an assumed volume for each oxide, which the added thickness mostly repeats.", "note": "This is one small glass. Its step scatters from glass to glass by 0.6 to 1.2 V, depending on the layer, so only the mean of many is a prediction. A state's shares are as the DFT code divides it among the atoms, and another division would give other shares.", "zero_of_the_shifts": "The blank only adds HfO₂ to HfO₂, which should shift nothing, yet its vacuum step lies 0.21 ± 0.05 V from that of the stack with no layer, for an unknown cause. So the zero of these shifts is unsure by about that much, and those from the blank were mostly more negative than the measured ones. This layer's mean shift is negative from the blank and positive from the stack with no layer, so the calculation doesn't show which way it moves a threshold.", "threshold_shift_of_all_cells_V": {"mean": -0.007, "standard_error": 0.067, "cells": 128, "mean_from_the_stack_with_no_layer": 0.206}, "r2SCAN": {"vacuum_step_hafnia_less_silica_eV": -1.947, "slab_gap_eV": 4.389, "highest_filled_state_shares": {"Si": 0.01, "O": 0.96, "Hf": 0.02, "Sc": 0.01}, "lowest_empty_state_shares": {"Si": 0.0, "O": 0.39, "Hf": 0.59, "Sc": 0.01}, "threshold_shift_V": 0.008, "largest_force_left_eV_per_angstrom": 0.087, "dopants": {"Sc": {"effective_coordination_number": 5.07, "oxygen_bond_angstrom": 2.09, "share_of_its_oxygens_on_Si": 0.29, "share_of_its_oxygens_on_Hf": 0.86}}, "Si_O_Si_bridges": 41, "oxygens_on_one_Si": 14, "O_O_bonds": 0}, "structure_from_the_learned_potentials": {"cell_angstrom": [10.5, 10.5, 28.0], "elements": "Si O O Si O O O O O O O O O O Si O O O O Si O Si O Si O O O Si O O Si O Si Si O O O O O Si O O Si Si Si Si Si O O O O O O Si Si O O O Si Si Si Si O O O O O O Si Si O O O O O Hf O O Hf Hf O O O Hf Hf O Hf O Hf O O Hf O O O O O O O O O O Hf Hf O Hf O Hf Hf Hf O O Hf O O O O O O O O Hf O O O O O O Hf O O Hf O Hf Hf O Hf O Hf Hf Hf O O O O O Sc Sc O O Sc Sc O O", "tags": "0110000011001011011111110101001001100110111010111110011011000011000001101222211212122212221112222212212111211111211122111211212112221111222121221111111111", "positions_angstrom": [[5.218, 5.362, 8.265], [1.423, 6.496, 11.994], [8.114, 4.1, 10.122], [4.324, 3.213, 6.376], [1.137, 1.319, 6.192], [6.629, 0.207, 6.394], [0.399, 10.289, 8.346], [4.559, 6.758, 7.706], [4.968, 2.447, 14.794], [4.496, 4.784, 14.025], [2.836, 3.386, 5.734], [2.194, 7.564, 6.922], [0.905, 8.121, 10.101], [7.838, 1.337, 8.511], [1.513, 3.728, 9.454], [9.854, 6.062, 10.286], [4.456, 1.588, 6.504], [6.916, 10.348, 10.455], [6.767, 7.573, 10.974], [8.772, 2.548, 14.036], [5.428, 5.517, 9.888], [4.163, 10.034, 9.679], [3.205, 0.703, 10.22], [8.292, 2.904, 11.251], [0.028, 6.51, 5.773], [8.362, 0.99, 13.788], [10.154, 7.907, 7.927], [0.918, 6.517, 10.481], [5.563, 3.87, 5.5], [4.366, 4.037, 7.798], [2.894, 1.737, 11.426], [4.326, 9.26, 6.553], [7.028, 4.199, 6.202], [9.396, 4.792, 9.388], [8.53, 8.89, 14.722], [3.38, 8.829, 8.918], [7.637, 2.713, 6.41], [4.786, 9.318, 10.998], [6.831, 2.473, 11.748], [1.472, 2.885, 6.47], [4.684, 6.706, 12.263], [6.816, 9.453, 12.823], [6.357, 9.125, 11.323], [0.607, 7.782, 6.603], [4.738, 6.418, 13.882], [0.201, 0.11, 6.724], [7.62, 10.07, 14.064], [6.656, 5.141, 12.339], [2.058, 0.926, 12.568], [9.079, 9.541, 9.851], [3.42, 7.07, 14.564], [1.792, 2.91, 8.062], [9.182, 0.542, 6.413], [5.916, 6.207, 11.303], [8.248, 0.451, 9.83], [9.522, 5.233, 7.823], [9.006, 1.536, 10.737], [2.137, 2.973, 10.716], [10.381, 8.952, 9.159], [7.81, 1.194, 6.91], [5.103, 0.162, 6.946], [3.623, 8.076, 7.492], [1.774, 5.381, 9.574], [10.423, 3.572, 9.593], [5.194, 0.178, 8.554], [0.514, 9.245, 5.889], [6.644, 5.122, 7.497], [0.252, 3.848, 5.997], [9.777, 5.136, 6.236], [2.002, 0.528, 14.143], [4.16, 2.428, 12.132], [8.309, 4.967, 5.514], [3.496, 1.222, 17.334], [5.222, 8.584, 20.676], [5.223, 5.865, 20.491], [1.725, 7.12, 22.073], [1.724, 5.866, 20.491], [9.873, 2.78, 15.152], [8.462, 6.099, 18.113], [5.22, 1.864, 22.064], [0.373, 1.857, 17.972], [3.47, 0.571, 22.429], [3.402, 9.808, 18.976], [6.971, 9.702, 20.962], [10.472, 4.457, 20.979], [1.719, 3.339, 20.682], [1.108, 6.227, 13.902], [6.968, 3.012, 22.499], [8.719, 1.864, 22.067], [8.722, 3.343, 20.686], [1.859, 4.484, 14.214], [5.626, 3.318, 13.034], [8.991, 7.78, 17.186], [6.971, 8.266, 22.495], [1.715, 0.616, 20.478], [8.726, 5.87, 20.497], [8.718, 0.617, 20.478], [1.724, 8.586, 20.675], [7.38, 3.417, 14.564], [10.469, 3.011, 22.5], [5.22, 0.613, 20.477], [1.547, 9.542, 16.891], [3.472, 4.454, 20.971], [9.034, 0.852, 18.393], [8.467, 2.684, 17.7], [5.115, 5.827, 18.257], [3.473, 8.268, 22.494], [1.816, 0.4, 18.296], [6.796, 3.406, 16.762], [1.915, 5.605, 18.282], [5.004, 9.397, 16.87], [3.491, 4.647, 18.938], [5.222, 7.118, 22.074], [5.046, 4.523, 16.731], [6.589, 7.192, 17.854], [2.439, 1.855, 15.013], [6.968, 0.57, 22.434], [3.475, 5.823, 22.446], [6.003, 1.648, 17.178], [8.841, 10.326, 16.749], [9.664, 6.061, 13.954], [3.473, 9.703, 20.958], [6.862, 4.682, 18.704], [10.359, 5.126, 18.494], [6.973, 5.823, 22.452], [3.319, 6.888, 17.622], [8.723, 8.589, 20.684], [10.477, 10.0, 18.929], [10.297, 9.041, 15.845], [5.222, 3.338, 20.68], [10.48, 5.824, 22.454], [1.718, 1.864, 22.066], [7.09, 9.995, 18.677], [7.164, 8.997, 16.862], [4.596, 0.704, 15.686], [8.259, 5.064, 16.431], [10.474, 9.704, 20.96], [10.467, 0.57, 22.435], [8.725, 7.121, 22.08], [3.198, 3.693, 15.346], [6.971, 4.457, 20.976], [0.617, 10.29, 14.489], [3.47, 3.012, 22.495], [10.477, 8.267, 22.493], [1.067, 7.48, 15.535], [3.262, 10.022, 14.656], [5.084, 0.296, 18.458], [7.841, 5.626, 14.276], [6.172, 6.762, 14.583], [1.83, 4.253, 16.847], [10.269, 3.46, 16.928], [3.029, 8.33, 16.094], [9.119, 3.3, 12.624], [6.496, 10.309, 15.218]]}, "structure_after_r2SCAN": {"cell_angstrom": [10.5, 10.5, 28.0], "elements": "Si O O Si O O O O O O O O O O Si O O O O Si O Si O Si O O O Si O O Si O Si Si O O O O O Si O O Si Si Si Si Si O O O O O O Si Si O O O Si Si Si Si O O O O O O Si Si O O O O O Hf O O Hf Hf O O O Hf Hf O Hf O Hf O O Hf O O O O O O O O O O Hf Hf O Hf O Hf Hf Hf O O Hf O O O O O O O O Hf O O O O O O Hf O O Hf O Hf Hf O Hf O Hf Hf Hf O O O O O Sc Sc O O Sc Sc O O", "tags": "0110000011001011011111110101001001100110111010111110011011000011000001101222211212122212221112222212212111211111211122111211212112221111222121221111111111", "positions_angstrom": [[5.218, 5.362, 8.265], [1.32, 6.504, 11.993], [8.059, 4.115, 10.038], [4.324, 3.213, 6.376], [1.137, 1.319, 6.192], [6.629, 0.207, 6.394], [0.399, 10.289, 8.346], [4.559, 6.758, 7.706], [4.843, 2.605, 14.91], [4.19, 4.797, 13.878], [2.836, 3.386, 5.734], [2.194, 7.564, 6.922], [0.904, 8.126, 10.095], [7.838, 1.337, 8.511], [1.511, 3.75, 9.444], [9.819, 6.066, 10.269], [4.456, 1.588, 6.504], [6.884, 10.298, 10.406], [6.617, 7.601, 10.99], [8.544, 2.619, 13.959], [5.354, 5.513, 9.886], [4.099, 10.083, 9.639], [3.11, 0.746, 10.133], [8.119, 2.942, 11.188], [0.028, 6.51, 5.773], [8.079, 1.072, 13.741], [10.154, 7.907, 7.927], [0.88, 6.524, 10.462], [5.563, 3.87, 5.5], [4.366, 4.037, 7.798], [2.775, 1.704, 11.394], [4.326, 9.26, 6.553], [7.028, 4.199, 6.202], [9.385, 4.785, 9.376], [8.187, 8.956, 14.659], [3.38, 8.829, 8.918], [7.637, 2.713, 6.41], [4.665, 9.411, 10.995], [6.616, 2.589, 11.629], [1.472, 2.885, 6.47], [4.458, 6.749, 12.18], [6.541, 9.54, 12.801], [6.22, 9.16, 11.294], [0.607, 7.782, 6.603], [4.42, 6.447, 13.797], [0.201, 0.11, 6.724], [7.314, 10.175, 14.034], [6.452, 5.195, 12.344], [1.758, 0.9, 12.398], [9.094, 9.561, 9.866], [3.078, 7.06, 14.485], [1.792, 2.91, 8.062], [9.182, 0.542, 6.413], [5.742, 6.253, 11.294], [8.215, 0.439, 9.829], [9.522, 5.233, 7.823], [8.865, 1.556, 10.777], [2.207, 3.058, 10.712], [10.381, 8.952, 9.159], [7.81, 1.194, 6.91], [5.103, 0.162, 6.946], [3.623, 8.076, 7.492], [1.748, 5.407, 9.556], [10.422, 3.574, 9.621], [5.194, 0.178, 8.554], [0.514, 9.245, 5.889], [6.644, 5.122, 7.497], [0.252, 3.848, 5.997], [9.777, 5.136, 6.236], [1.704, 0.537, 13.984], [4.022, 2.184, 12.298], [8.309, 4.967, 5.514], [3.057, 1.316, 17.197], [4.746, 8.686, 20.55], [4.747, 5.967, 20.365], [1.249, 7.221, 21.947], [1.248, 5.968, 20.365], [9.649, 2.841, 15.064], [7.993, 6.153, 17.996], [4.744, 1.966, 21.939], [-0.089, 1.976, 17.917], [2.994, 0.673, 22.303], [2.927, 9.9, 18.852], [6.495, 9.804, 20.836], [9.996, 4.558, 20.853], [1.243, 3.441, 20.557], [0.848, 6.278, 13.863], [6.492, 3.113, 22.373], [8.242, 1.966, 21.941], [8.245, 3.444, 20.56], [1.549, 4.516, 14.134], [5.431, 3.347, 13.003], [8.57, 7.829, 17.076], [6.494, 8.368, 22.369], [1.239, 0.717, 20.352], [8.249, 5.972, 20.371], [8.242, 0.719, 20.352], [1.247, 8.688, 20.549], [7.141, 3.472, 14.44], [9.993, 3.112, 22.374], [4.744, 0.715, 20.351], [1.161, 9.651, 16.785], [2.995, 4.556, 20.846], [8.577, 0.952, 18.268], [8.011, 2.742, 17.471], [4.67, 5.899, 18.15], [2.997, 8.369, 22.368], [1.367, 0.522, 18.18], [6.294, 3.411, 16.543], [1.472, 5.719, 18.137], [4.568, 9.485, 16.729], [3.023, 4.747, 18.818], [4.746, 7.22, 21.948], [4.569, 4.605, 16.613], [6.145, 7.267, 17.739], [2.296, 1.876, 14.783], [6.492, 0.671, 22.308], [2.999, 5.924, 22.32], [5.569, 1.702, 17.179], [8.465, 10.383, 16.656], [9.392, 6.171, 13.9], [2.996, 9.804, 20.832], [6.4, 4.764, 18.591], [9.905, 5.209, 18.378], [6.496, 5.924, 22.326], [2.917, 6.983, 17.523], [8.246, 8.69, 20.558], [10.033, 10.094, 18.803], [9.944, 9.106, 15.767], [4.746, 3.44, 20.554], [10.004, 5.925, 22.329], [1.242, 1.966, 21.94], [6.647, 10.045, 18.561], [6.776, 9.045, 16.762], [4.209, 0.785, 15.571], [7.823, 5.131, 16.308], [9.997, 9.806, 20.834], [9.991, 0.671, 22.309], [8.248, 7.223, 21.954], [2.879, 3.771, 15.284], [6.495, 4.558, 20.851], [0.3, 10.353, 14.385], [2.993, 3.114, 22.369], [10.0, 8.369, 22.367], [0.73, 7.535, 15.516], [2.927, 10.022, 14.529], [4.632, 0.343, 18.343], [7.564, 5.73, 14.224], [5.825, 6.813, 14.543], [1.425, 4.356, 16.725], [9.828, 3.566, 16.85], [2.668, 8.412, 16.001], [8.922, 3.359, 12.56], [6.16, 10.425, 15.156]]}, "run_times": ["melt and quench of 2 cells with the learned potential PET-MAD, 64 runs (154 atoms): 1,883 to 4,346 s each on 4 vCPUs (AMD EPYC, Intel Xeon).", "r²SCAN relaxation, 128 runs (154 atoms): 101 to 874 s each on 16 vCPUs (AMD EPYC, Intel Xeon).", "HSE06 single point, 4 runs (154 atoms): 328 to 434 s each on 16 vCPUs (AMD EPYC)."]}